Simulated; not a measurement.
{"film": "amorphous GeSe", "guest": "Fe", "charge": "0", "method": "Plane-wave PAW DFT in our DFT code, at Γ, in fixed periodic cells with one added atom of the guest. Many starts were proposed by a learned potential, and r²SCAN found every structure here, with a cutoff of 330 eV, coarse grids and a held total spin. Energies are single points at those structures, with a free spin and the program's search for lower electronic states, in r²SCAN, r²SCAN+rVV10 and PBEsol at 570 eV, and in HSE06 and DD-PBE0 at 510 eV. (The cutoffs are smooth, and the program's warnings quote their upper ends, 10% higher.) Another method may prefer another site, spin or path than r²SCAN's. DD-PBE0 is PBE0 with 1/ε∞ of exact exchange, here 0.11. A full shell with a wide gap was tested for a magnetic state only in r²SCAN. There is no spin–orbit coupling, and no thermal or zero-point term. A cell's highest filled and lowest empty Kohn–Sham levels are given where they lie at the guest, shifted for its images, which can put them outside the gap.", "cells": "The film is modelled by 6 periodic cells, with no surface, which were chosen from 10 for a low energy and a wide gap. First a learned NEP potential quenched them from the melt at a median rate of about 0.5 K/ps under 0.3 GPa, and the learned PET-MAD-S 1.6 annealed those. r²SCAN, in an earlier build of our DFT code, then aged each by keeping whichever of over 100 local disturbances lowered it, and r²SCAN+rVV10 relaxed it to zero stress. This record uses 2 of them.", "check_against_measurements": "This film and charge haven't been checked. In the method's main check, which it missed, singly charged ions' barriers in SiO₂ and As₂Se₃ were about a quarter too low. Six looser comparisons were from 56% too low to 31% too high, and four disputed or doubtful measurements were missed by factors of 2 to 9.", "known_errors": "Cells' barriers scatter by a median 21% of their mean. A missed chain leaves a barrier too high, and a missed site too low. Searched twice as hard from another seed, 11 barriers under 2.8 eV moved by a mean of 7% (37% at worst). Higher ones are usually too high: 11 moved by a mean of 12% (39% at worst), mostly downwards. The RPA, at r²SCAN's structures, differed from 113 full shells' barriers by a mean of 4%, and VASP's r²SCAN from 14 barriers by 1%. In cells four times as large, 9 barriers at charge +1 moved by a mean of 1.4%, and 3 other saddles weren't found again. Real films have rarer and deeper traps, and other defects, than a few small cells do.", "film_alone": {"atoms_in_a_cell": {"Ge": 52, "Se": 52}, "density_g_per_cm3": 4.72, "r²SCAN_permittivity_at_Γ_as_a_median_of_three_cells": {"static": 15.19, "optical": 8.98}, "gap_at_Γ_eV": {"r²SCAN": 0.98, "r²SCAN+rVV10": 0.97, "PBEsol": 0.78, "HSE06": 1.33, "DD-PBE0": 1.3}}, "definitions": "A cell's barrier is the highest top on the lowest chain of hops found that takes the guest from its lowest site to a site at least 10 Å away, and counts from the lowest site. The search, in r²SCAN, pulled the guest from the low sites in many directions, ran elastic bands between some of them, converged the saddles that mattered, and relaxed to both sides of each. The other methods were run only at the first site and r²SCAN's one or two highest tops, so they can miss their own highest. It's that atom's own barrier, with no field and no other defect. The charge is the whole cell's, and the barrier has no correction for its images. The film's strain energy is that of its atoms as they stand, with the guest taken away, over the untouched film. Its lasting change compares the last site with the first, each emptied and relaxed. Two of the film's atoms count as bonded up to 0.33 Å over their covalent radii's sum, unless both are Si, Ge, B or P and they share two or more N, O or C neighbours. A bond is listed as broken or made only if their distance also changes by over 0.5 Å, and a metal's contacts with metals, Si or Ge aren't listed.", "this_charge's_mean_energy_over_the_stablest_at_mid-gap_eV": {"r²SCAN": 0.0, "HSE06": 0.0}, "mean_barrier_eV": {"r²SCAN": 1.5, "r²SCAN+rVV10": 1.48, "PBEsol": 1.43, "HSE06": 1.46, "DD-PBE0": 1.41}, "methods_spread_percent_of_r²SCAN's": 6, "methods_agree_on_the_cells'_order": true, "rates": {"about": "log₁₀ of the rate a second of such a move, from each method's mean barrier, with an assumed prefactor of 10¹³ a second, no field, and the film and the charge unchanged. An error of 0.2 eV is 1.5 powers of ten at 400 °C.", "100 °C": {"r²SCAN": -7.3, "r²SCAN+rVV10": -7.0, "PBEsol": -6.3, "HSE06": -6.7, "DD-PBE0": -6.0, "r²SCAN's_slowest_and_fastest_cells": [-11.5, -3.1]}, "400 °C": {"r²SCAN": 1.8, "r²SCAN+rVV10": 1.9, "PBEsol": 2.3, "HSE06": 2.1, "DD-PBE0": 2.4, "r²SCAN's_slowest_and_fastest_cells": [-0.6, 4.1]}}, "by_cell": {"cell 1": {"search": "108 pulls and 8 bands met 120 sites and 7 converged saddles, in 6,369 force calls, of which the last 4,039 gained little or nothing.", "barrier_eV": {"r²SCAN": 1.81, "r²SCAN+rVV10": 1.79, "PBEsol": 1.73, "HSE06": 1.69, "DD-PBE0": 1.6}, "r²SCAN": {"lowest_site": {"film's_bonds_changed": {"broken": {"Ge–Se": 3}, "made": {"Ge–Ge": 1, "Ge–Se": 1}}, "neighbours_Å": "Se 2.37, Se 2.43, Ge 2.44, Se 2.45", "guest's_Bader_charge_e": 0.83, "cell's_moment_μB": 4.0, "guest's_Hirshfeld_moment_μB": 3.34, "lowest_empty_level": {"over_the_film's_valence_edge_eV": 0.93, "share_on_the_guest": 0.43}, "film's_strain_energy_eV": 1.52, "atoms_within_3.6_Å_of_the_guest_xyz": "Se -0.29 0.44 -2.31; Se 0.10 1.73 1.70; Ge -1.83 -1.54 0.50; Se 1.50 -1.73 0.88"}, "highest_top": {"distance_from_the_lowest_site_Å": 6.0, "film's_bonds_changed_since_then": {"broken": {"Ge–Se": 1}, "made": {"Ge–Se": 1}}, "neighbours_Å": "Se 2.31, Se 2.37, Ge 3.04", "guest's_Bader_charge_e": 0.86, "cell's_moment_μB": 4.0, "guest's_Hirshfeld_moment_μB": 3.44, "lowest_empty_level": {"over_the_film's_valence_edge_eV": 0.52, "share_on_the_guest": 0.58}, "film's_strain_energy_eV": 1.85, "atoms_within_3.6_Å_of_the_guest_xyz": "Se 0.21 0.74 -2.17; Se 0.84 -0.35 2.19; Ge 1.72 -2.02 -1.48; Ge 3.03 -1.25 0.99; Se -1.54 3.02 0.53; Se -0.75 -2.86 -1.93"}, "hops": [{"top_eV": 1.52, "neighbours_at_the_top_Å": "Se 2.40, Se 2.50, Ge 2.50, Ge 2.53, Se 2.95", "next_site_eV": 1.07, "neighbours_there_Å": "Se 2.39, Ge 2.44, Se 2.51, Se 2.54, Se 2.74", "guest_moves_Å": 4.8, "film's_largest_move_Å": 0.8, "lesser_sites_passed": 3}, {"top_eV": 1.81, "neighbours_at_the_top_Å": "Se 2.31, Se 2.37, Ge 3.04", "next_site_eV": 1.12, "neighbours_there_Å": "Se 2.39, Se 2.49, Se 2.58, Se 2.71", "guest_moves_Å": 3.2, "film's_largest_move_Å": 0.6, "lesser_sites_passed": 1}, {"top_eV": 1.51, "neighbours_at_the_top_Å": "Se 2.53, Se 2.57, Se 2.59, Ge 2.77, Se 2.96, Se 3.05", "next_site_eV": 0.6, "neighbours_there_Å": "Se 2.42, Se 2.46, Ge 2.47, Se 2.48", "guest_moves_Å": 4.6, "film's_largest_move_Å": 0.7, "lesser_sites_passed": 4}, {"top_eV": 1.6, "top_is": "the highest point of a pull or a band, as no saddle converged", "neighbours_at_the_top_Å": "Ge 2.40, Ge 2.43, Se 2.50, Ge 2.54, Se 2.54", "next_site_eV": 1.38, "neighbours_there_Å": "Ge 2.45, Ge 2.49, Ge 2.51, Se 2.53, Se 2.57, Ge 2.82", "guest_moves_Å": 2.7, "film's_largest_move_Å": 1.2}], "film's_bonds_changed_at_the_end": {"broken": {"Ge–Ge": 2, "Ge–Se": 1}, "made": {"Ge–Se": 3}}, "lasting_change_in_the_film_eV": -0.05}}, "cell 2": {"search": "108 pulls and 7 bands met 95 sites and 19 converged saddles, in 5,896 force calls, of which the last 4,143 gained little or nothing.", "barrier_eV": {"r²SCAN": 1.19, "r²SCAN+rVV10": 1.17, "PBEsol": 1.14, "HSE06": 1.23, "DD-PBE0": 1.21}, "r²SCAN": {"lowest_site": {"film's_bonds_changed": {"broken": {"Ge–Se": 1}}, "neighbours_Å": "Se 2.37, Se 2.44, Se 2.46, Se 2.48", "guest's_Bader_charge_e": 0.89, "cell's_moment_μB": 4.0, "guest's_Hirshfeld_moment_μB": 3.32, "highest_filled_level": {"over_the_film's_valence_edge_eV": 0.04, "share_on_the_guest": 0.47}, "film's_strain_energy_eV": 1.67, "atoms_within_3.6_Å_of_the_guest_xyz": "Se -0.53 0.02 -2.30; Se 1.67 -1.51 0.94; Se 1.13 2.19 0.04; Se -1.65 0.45 1.79; Ge -1.80 1.99 -2.20; Ge -1.74 -3.00 -0.09; Ge 0.82 -3.40 -0.36"}, "highest_top": {"distance_from_the_lowest_site_Å": 4.9, "film's_bonds_changed_since_then": {"broken": {"Ge–Se": 1}, "made": {"Ge–Se": 1}}, "neighbours_Å": "Se 2.42, Se 2.49, Ge 2.50, Se 2.56", "guest's_Bader_charge_e": 0.86, "cell's_moment_μB": 4.0, "guest's_Hirshfeld_moment_μB": 3.34, "lowest_empty_level": {"over_the_film's_valence_edge_eV": 0.61, "share_on_the_guest": 0.49}, "film's_strain_energy_eV": 1.95, "atoms_within_3.6_Å_of_the_guest_xyz": "Se 0.61 0.85 -2.18; Se -2.42 -0.40 0.43; Ge 2.21 0.20 1.16; Se 1.21 -2.10 0.82; Se -1.10 2.04 2.33; Ge -1.85 2.60 -1.11; Ge -0.86 -0.85 -3.20; Ge 0.27 -1.69 3.03"}, "hops": [{"top_eV": 0.94, "neighbours_at_the_top_Å": "Se 2.35, Ge 2.47, Se 2.54, Se 2.85", "next_site_eV": 0.57, "neighbours_there_Å": "Se 2.44, Se 2.48, Ge 2.54, Ge 2.64, Se 2.69", "guest_moves_Å": 3.8, "film's_largest_move_Å": 0.9, "lesser_sites_passed": 4}, {"top_eV": 0.79, "neighbours_at_the_top_Å": "Se 2.45, Ge 2.59, Se 2.65, Ge 2.69, Se 2.72, Se 3.00", "next_site_eV": 0.57, "neighbours_there_Å": "Se 2.46, Se 2.46, Ge 2.54, Se 2.56, Ge 2.85", "guest_moves_Å": 1.0, "film's_largest_move_Å": 1.0}, {"top_eV": 1.19, "neighbours_at_the_top_Å": "Se 2.42, Se 2.49, Ge 2.50, Se 2.56", "next_site_eV": 0.59, "neighbours_there_Å": "Se 2.52, Ge 2.58, Se 2.60, Se 2.66, Se 2.72, Se 2.87, Ge 2.99", "guest_moves_Å": 2.9, "film's_largest_move_Å": 0.9, "lesser_sites_passed": 1}, {"top_eV": 0.9, "neighbours_at_the_top_Å": "Se 2.46, Se 2.47, Se 2.50", "next_site_eV": 0.51, "neighbours_there_Å": "Se 2.42, Se 2.49, Se 2.53, Se 2.53", "guest_moves_Å": 2.1, "film's_largest_move_Å": 0.9}, {"top_eV": 0.72, "neighbours_at_the_top_Å": "Se 2.44, Se 2.52, Se 2.52, Se 2.81", "next_site_eV": 0.61, "neighbours_there_Å": "Se 2.49, Se 2.55, Se 2.61, Se 2.63, Se 2.71", "guest_moves_Å": 1.9, "film's_largest_move_Å": 0.3}, {"top_eV": 0.82, "neighbours_at_the_top_Å": "Se 2.55, Se 2.57, Se 2.60, Se 2.60, Se 2.90", "next_site_eV": 0.69, "neighbours_there_Å": "Se 2.44, Se 2.50, Se 2.50, Se 2.53", "guest_moves_Å": 1.8, "film's_largest_move_Å": 0.4, "lesser_sites_passed": 1}], "film's_bonds_changed_at_the_end": {"broken": {"Ge–Se": 2}, "made": {"Ge–Se": 2}}, "lasting_change_in_the_film_eV": 0.86}}}, "doubts": ["Some of these results are doubtful; see the notes after them."], "notes_on_the_results": {"doubts": ["In cell 2 the guest leaves the film damaged, so a lower way probably exists, which may be a collective one."]}, "run_times": ["further relaxations at one charge, in r²SCAN at the searches' cutoff, in our DFT code, 2 runs (105 atoms): 360 to 462 s each on one H100.", "a stretch of the search for hops, in r²SCAN at the searches' cutoff, in our DFT code, 2 runs (105 atoms): 2,454 to 2,585 s each on one H100.", "bands that could complete a lower chain, in r²SCAN at the searches' cutoff, in our DFT code, 2 runs (105 atoms): 141 to 163 s each on one H100.", "single points in r²SCAN, with the search for lower states, in our DFT code, 8 runs (104 to 105 atoms): 373 to 5,968 s each on 8 vCPUs (AMD EPYC 9755).", "single points in r²SCAN, then r²SCAN+rVV10, then PBEsol, with the search for lower states, in our DFT code, 4 runs (105 atoms): 1,147 to 2,372 s each on 8 vCPUs (AMD EPYC 9755).", "single points in HSE06, then DD-PBE0, with the search for lower states, in our DFT code, 4 runs (105 atoms): 72 to 106 s each on one H100.", "relaxations of the film with the guest taken out, in r²SCAN at the searches' cutoff, in our DFT code, 2 runs (104 atoms): 935 to 961 s each on 4 vCPUs (AMD EPYC 9755)."]}